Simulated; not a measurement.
{"fragment": "SiH3", "formula": "SiH3", "covered_by": "Mo*, 24 in the cell, or 17.7 a nm²", "face": "Mo₃Si(110)", "about": "Part of a network of reactions for the thermal atomic layer deposition of Mo3Si on itself. The slab was cut from the crystal at rev-vdW-DF2's lattice (a = 4.891 Å), and is 6.7 Å thick, with its lowest 44% of atoms held and Si outermost. In rev-vdW-DF2 it had the lowest surface energy of 15 endings of 5 low-index faces that aren't polar, each in its smallest cell, at chemical potentials midway between those of the film's equilibria with its two neighbouring solids. In rev-vdW-DF2's tests of this slab with Cl, CO and an adatom, a finer k-mesh than the energies' moved an energy of adsorption by up to 0.008 eV (0.5%), a wider cell (where the site was the same) by 0.005 eV (0.3%), and more held layers by 0.05 eV (3.1%), where the percentages are of those energies' mean size.", "method": "Plane-wave PAW DFT in our DFT code. rev-vdW-DF2 made the structures and vibrations, from starts that learned potentials proposed, and r²SCAN+rVV10, optB88-vdW and RPBE are single points on those structures. optB88-vdW is close kin to rev-vdW-DF2, so their agreement shows little. RPBE has no dispersion, so it binds large fragments too weakly, to the slab and to each other. A star marks what is adsorbed. Energies are electronic, with no zero-point energy unless they say so. PET-MAD ran with D3 dispersion. The slab is Mo48Si24, with its lowest 32 atoms held, in a cell of 1.35 nm² by 25 Å, with a dipole correction. Its k-mesh is 2×2 shifted for structures and 3×3 shifted for energies, which are extrapolated from a Gaussian smearing of 0.2 eV. Each energy had a search for lower electronic states. rev-vdW-DF2's also tested for a magnet, and the other methods have spin only where it found one. In a bond or a structure the slab's atoms are marked (s) and the layer's (l), and z is from the slab's highest atom under the layer alone. Atoms count as bonded within 1.22 times the sum of their covalent radii plus 0.1 Å, and hollows of different stacking aren't told apart. Wavenumbers are with the slab held still, so by the reduced mass the stretch of a bond to one of its atoms is too low, by up to about half where that atom is much the lighter. The layer is held still too, so the stretch of a heavy atom's bond to one of its light atoms can be several times too low. The layer serves as the surface. Its atoms stay near their places in the lowest arrangement found in which all touch the slab, and none of the slab's moves by over about 1.8 Å. Each energy is taken against that layer alone. Whatever the equation names is added to the whole layer. Whether such a layer would form, or last at a process's temperature, isn't tested here.", "the_layer_alone_in_rev-vdW-DF2": {"copies_by_their_bonds": {"Mo to 3 Mo and 3 Si": 8, "Mo to 2 Mo and 2 Si": 8, "Mo to 1 Si": 8}, "contacts_of_bonding_length_between_copies": {"Mo–Mo": 80}}, "known_errors": ["Against 9 binding energies of H, O and small molecules on Ru, Rh and Ir, derived from measurements, the mean absolute error was 0.33 eV (29% of the mean size) in rev-vdW-DF2, 0.49 (43%) in r²SCAN+rVV10, 0.33 (29%) in optB88-vdW and 0.29 (25%) in RPBE. In rev-vdW-DF2, all of them were too strong. RPBE's error is mostly that of NH₃ and two alkanes, which it binds too weakly or not at all. In rev-vdW-DF2, 7 differences between them of over 0.2 eV (0.61 on average) were 25% off, and 100% had the right sign. So rev-vdW-DF2 missed our pass mark (0.2 eV and 25%, with differences under 50% off and 85% right in sign). Trends between faces are barely tested. No measured case had a halogen, a precursor or a large ligand, or was on Mo or a compound.", "That check is of clean faces. Among spectators only two values were checked, water's binding among O on Ru and CO's barrier to burning among O on Rh (with 0.44 of a layer, against the measured 0.5), and the mean absolute error was 0.18 eV (20% of the mean size) in rev-vdW-DF2, 0.33 (37%) in r²SCAN+rVV10, 0.18 (21%) in optB88-vdW and 0.27 (30%) in RPBE. These are too few for a pass.", "A lower arrangement may exist. A fragment that is no step's reactant has seldom had such a start.", "Of 161 random states and tops on covered faces, a search twice as long from another seed found one lower by over 0.1 eV for 29 (18%), by 1.12 eV at most, and only a higher one for 25. It found one for 1 of the 2 that had none.", "In 14 random cases with no spin in the narrower cells, VASP's r²SCAN+rVV10 gave the saddles' heights over their two ends within 0.008 eV of this program's on average (1.0% of their mean size), and 0.04 eV at worst."], "search": "The learned potential PET-MAD relaxed 32 starts. Another learned potential relaxed the lowest again, with more starts. DFT relaxed 3 of the proposed structures.", "reaction": "SiH4(g) → SiH3* + 0.5 H2(g)", "its_energy_eV": {"covered": {"rev-vdW-DF2": -1.2, "r²SCAN+rVV10": -1.29, "optB88-vdW": -1.19, "RPBE": -0.7, "range": "0.59 eV, 54% of their mean size (0.10 eV without RPBE)", "signs": "agree"}, "clean": {"rev-vdW-DF2": -1.18, "r²SCAN+rVV10": -1.31, "optB88-vdW": -0.98, "RPBE": -0.67}}, "rise_from_the_clean_face_eV": {"rev-vdW-DF2": -0.03, "r²SCAN+rVV10": 0.02, "optB88-vdW": -0.2, "RPBE": -0.03, "range": "0.22 eV, of values near zero (0.22 eV without RPBE)", "signs": "too near zero to tell"}, "in_rev-vdW-DF2": {"bonded": "Si to 1 Mo; H to 1 Mo (×3)", "bonded_on_the_clean_face": "Si to 2 Mo and 2 Si; H to 1 Mo (×2)", "bonds_to_the_slab_Å": {"Si1–Mo(l)": [3.0], "H2–Mo(l)": [1.93], "H3–Mo(l)": [1.93], "H4–Mo(l)": [1.93]}, "own_bonds_Å": {"Si1–H2": 1.62, "Si1–H3": 1.59, "Si1–H4": 1.62}, "bader_charge_e": -0.5, "bader_charges_e": {"Si1": 1.38, "H2": -0.62, "H3": -0.64, "H4": -0.62}, "work_function_eV": {"the_layer_alone": 4.19, "with_it": 4.34}, "wavenumbers_cm-1": "95 108 140 217 347 563 713 780 1075 1574 1673 1717", "structure_Å": "Si1 0.00 0.00 4.99; H2 -0.82 1.18 4.23; H3 -0.86 -1.22 4.44; H4 1.38 -0.38 4.23; Mo(l) -0.98 -1.39 2.53; Mo(l) -1.56 1.73 2.54; Mo(l) 2.15 -0.90 2.54"}, "doubts": ["Some of these results are doubtful; see the notes after them."], "notes_on_the_results": {"doubts": ["In rev-vdW-DF2 2 of 3 starts of SiH3* didn't stay as they were. The lowest of those became 3 H* + Si*, 2.55 eV below the given state, which may be short-lived."]}, "run_times": ["a search for a fragment's layers with the learned potential PET-MAD (100 atoms): 3,486 s on 16 vCPUs (AMD EPYC).", "anneals by molecular dynamics, and relaxations with a learned potential, and not DFT (96 atoms): 92 s on one shared H100.", "relaxations with a learned potential, and not DFT, 2 runs (96 to 100 atoms): 1 to 14 s each on one shared H100.", "rev-vdW-DF2 relaxation of a slab in our DFT code, 7 runs (96 to 100 atoms): 214 to 876 s each on 16 vCPUs (AMD EPYC, Intel Xeon).", "rev-vdW-DF2 single point on a slab in our DFT code, with a search for lower electronic states, 4 runs (96 to 100 atoms): 31 to 843 s each on 16 vCPUs (AMD EPYC, Intel Xeon).", "a search for a fragment's poses with the learned potential PET-MAD (100 atoms): 338 s on 16 vCPUs (Intel Xeon).", "r²SCAN+rVV10 single point on a slab in our DFT code, with a search for lower electronic states, 2 runs (96 to 100 atoms): 244 to 664 s each on 16 vCPUs (AMD EPYC, Intel Xeon).", "optB88-vdW single point on a slab in our DFT code, with a search for lower electronic states, 2 runs (96 to 100 atoms): 93 to 159 s each on 16 vCPUs (Intel Xeon).", "RPBE single point on a slab in our DFT code, with a search for lower electronic states, 2 runs (96 to 100 atoms): 129 to 142 s each on 16 vCPUs (Intel Xeon).", "rev-vdW-DF2 force constants of an adsorbate by finite differences in our DFT code (100 atoms): 607 s on 16 vCPUs (Intel Xeon)."]}